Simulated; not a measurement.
{"formula": "Gd2O2(CO3)", "space_group": "Cmcm", "property": "effective masses", "method": {"name": "r²SCAN without spin–orbit coupling or phonons, as the bare bands' conductivity masses, averaged over each edge's carriers at 300 K", "program": "The DFT code and BoltzTraP2 26.3.1"}, "notes": ["A carrier's mass is the harmonic mean over directions.", "The distance to the next band is the least at one k-point, among the states within 0.1 eV of the edge.", "Spin–orbit coupling on its heavy atoms can change the masses markedly.", "The moments are held in their order, which a real crystal may have lost at 300 K. Another order, even of nearly the same energy, can halve or double a heavy mass.", "Coordinates of k are in the reciprocal axes of the conventional cell.", "The remaining notes are on the crystal's structure and ground state.", "The gap in r²SCAN is typically 20 to 30% too narrow, by our tests.", "r²SCAN can choose the wrong magnetic order, or give one to a crystal that really has none."], "caution": "Some of these results are doubtful; see the notes after them.", "values": {"electron_mass_mₑ": 3.1, "electron_masses_by_direction_mₑ": {"along a": 2.3, "along b": 2.6, "along c": 6.9}, "electron_density_of_states_mass_mₑ": 4.3, "effective_density_of_conduction_states_at_300_K_per_cm3": 2.3e+20, "conduction_bottom_at": "near k = (0.29, 1, 0)", "distance_to_the_next_conduction_band_of_its_spin_eV": 0.0, "hole_mass_mₑ": 1.9, "hole_masses_by_direction_mₑ": {"along c": 1.2, "along b": 2.2, "along a": 4.0}, "hole_density_of_states_mass_mₑ": 3.4, "effective_density_of_valence_states_at_300_K_per_cm3": 1.5e+20, "valence_top_at": "near k = (0.29, 1, 0)", "distance_to_the_next_valence_band_of_its_spin_eV": 0.06}, "structure": {"cell": {"a": 3.826, "b": 6.915, "c": 15.305}, "sites": [["Gd", "8f", 0, 0.1651, 0.0939], ["C", "4c", 0, 0.428, 0.25], ["O", "4c", 0, 0.2444, 0.25], ["O", "8f", 0, 0.1638, 0.5574], ["O", "8f", 0, 0.4843, 0.6757]], "relaxed_in": "r²SCAN", "starting_structure": "a calculated one, made by putting other elements into a structure from the Materials Project or the Crystallography Open Database and relaxing it with the learned potential PET-OMat"}, "ground_state": {"method": "r²SCAN", "program": "dft", "energy_above_hull_meV_per_atom": 0, "magnetic_order": "antiferromagnetic"}, "notes_on_the_results": {"notes": ["The conduction bottom may be gadolinium's empty 4f level, as it chiefly was in 13 of the 29 crystals with Gd and a gap over 4 eV whose edges we analysed. The electrons' masses then depend strongly on where that level falls, and in one repeat a second code's was nearly three times as heavy."], "on_the_method": {"known_error": "We have no test on magnets or on bands as narrow as its electrons', whose masses depend strongly on the functional, and whose real carriers often hop as small polarons."}}, "run_times": {"this_property": ["r²SCAN single point with band energies, 7 runs (16 atoms, 200 k-points, spin-polarised): from 18 s (bands at 1 k-point) to 76 s (bands at 320 k-points) on 16 vCPUs (AMD EPYC), summing to 5.5 min.", "BoltzTraP2, band interpolation and Boltzmann transport (16 atoms, 28 bands, 472 irreducible k-points): 79 s on 4 vCPUs (Intel Xeon).", "Together these used 92 vCPU-minutes."]}}